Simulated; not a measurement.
{"property": "migration barrier of a dopant or an impurity", "host": "NiSi2", "host_structure": "fluorite-type", "guest": "F", "defect": "interstitial F", "definition": "The highest point of the lowest path that was found on which the guest can travel without end in at least one direction, counted from the defect's lowest form (a form is a relaxed local minimum). As for diffusion in equilibrium, the path needn't pass through that form, though a guest that starts there has to get out of it first. The guest may take a host atom's site while that atom stays beside it (within 3.3 Å for the lowest form, unless the path has a lower one, and about 4.7 Å on the way). It leaves out the energy to form the defect, and any trapping at others.", "method": "Plane-wave PAW DFT in our DFT code, on the host's r²SCAN lattice, with the supercell fixed and all atoms free. Forms were relaxed from many starts and joined by climbing-image elastic bands, in r²SCAN at 420 eV, in 96 sites with 2×2×2 k-points. In all it took 17 relaxations and 11 bands in r²SCAN. r²SCAN's barrier is from single points on the deciding structures, at 520 eV with 4×4×4 k-points. It has no spin polarisation. There is no zero-point, thermal, spin–orbit or added dispersion term.", "known_errors": "r²SCAN missed 13 measured barriers of H, C, N and O in elemental metals by 0.18 eV on average (at worst 0.60 too high). No compound was checked. The search can miss a lower form or path. A second one, with other random starts and twice the effort, moved 3 of 97 barriers by over 0.1 eV. VASP, on the same structures, came within 0.02 eV of 18 r²SCAN barriers of closed-shell defects in hosts with a gap, on average, and 0.11 at worst.", "migration_barrier_eV": {"r2SCAN": 1.0}, "r2SCAN_barrier_is_for_travel": "in all three dimensions", "directions": {"about": "These are r²SCAN's as relaxed, and those by extent count from form A. Directions and planes are in the conventional cell, and stand for their equivalents, which together may span more dimensions than one path does. All but the lowest had a lighter search, and so are upper bounds.", "r2SCAN_barriers_by_extent_of_travel_eV": {"in all three dimensions": 0.86}}, "path": {"about": "Structures and energies here are r²SCAN's as relaxed, before the final single points, and energies count from form A. A letter stands for all of a form's copies by symmetry, and a hop may be taken either way. Up to five of the lowest forms are listed, with those on the path. Other atoms than those named may lie well off their sites.", "forms": {"A": {"r2SCAN_energy_eV": 0.0, "is": "F between the sites. Nearest to the guest are 8 Si at 2.35 Å and 6 Ni at 2.75 Å."}, "B": {"r2SCAN_energy_eV": 0.59, "is": "F between the sites. Nearest to the guest are 2 Si at 1.78 Å and 1 Ni at 2.02 Å."}, "C": {"r2SCAN_energy_eV": 1.97, "is": "F between the sites, with a displaced Ni atom 2.9 Å from it. Nearest to the guest are 2 Si at 1.77 to 1.83 Å."}, "D": {"r2SCAN_energy_eV": 2.3, "is": "F between the sites, with a displaced Si atom 3.0 Å from it. Nearest to the guest are 1 Si at 1.70 Å."}}, "hops": [{"hop": 1, "between": ["A", "B"], "largest_moves": "F by 1.9 Å", "r2SCAN_energies_along_it_eV": [0.0, 0.17, 0.67, 0.86, 0.73, 0.59], "is_the_highest": true}], "a_sequence_of_hops_that_repeats": [1, 1], "at_the_highest_saddle": "Nearest to the guest are 1 Si at 1.74 Å and 1 Si at 1.99 Å."}, "r2SCAN_as_relaxed_by_sites_in_the_supercell_eV": {"96": 0.86}, "structures": {"about": "The cells are the host's r²SCAN ones. The atoms are those within 4.5 Å of the guest, in Å from it, as r²SCAN relaxed them. The saddle needn't lie beside the lowest form.", "space_group": "Fm-3m (225)", "conventional_cell_ang": [[5.386, 0.0, 0.0], [0.0, 5.386, 0.0], [0.0, 0.0, 5.386]], "supercell_ang": [[0.0, 0.0, 10.772], [10.772, 0.0, 0.0], [0.0, 10.772, 0.0]], "lowest_form": ["F 0.00 0.00 0.00", "Si -1.36 1.36 -1.36", "Si 1.36 1.36 -1.36", "Si -1.36 -1.36 -1.36", "Si -1.36 1.36 1.36", "Si 1.36 1.36 1.36", "Si 1.36 -1.36 -1.36", "Si 1.36 -1.36 1.36", "Si -1.36 -1.36 1.36", "Ni 0.00 0.00 -2.75", "Ni 0.00 2.75 0.00", "Ni 2.75 0.00 0.00", "Ni -2.75 0.00 0.00", "Ni 0.00 -2.75 0.00", "Ni 0.00 0.00 2.75", "Si 1.35 -1.35 -4.05", "Si -1.35 4.05 -1.35", "Si 1.35 4.05 -1.35", "Si 1.35 1.35 -4.05", "Si 4.05 1.35 -1.35", "Si 1.35 4.05 1.35", "Si -1.35 1.35 -4.05", "Si -4.05 1.35 1.35", "Si -1.35 -1.35 -4.05", "Si -1.35 -4.05 -1.35", "Si -1.35 4.05 1.35", "Si 1.35 -1.35 4.05", "Si -4.05 1.35 -1.35", "Si 4.05 1.35 1.35", "Si -4.05 -1.35 1.35", "Si 4.05 -1.35 -1.35", "Si 4.05 -1.35 1.35", "Si 1.35 1.35 4.05", "Si -1.35 -4.05 1.35", "Si 1.35 -4.05 -1.35", "Si -1.35 -1.35 4.05", "Si -1.35 1.35 4.05", "Si -4.05 -1.35 -1.35", "Si 1.35 -4.05 1.35"], "highest_saddle": ["F 0.00 0.00 0.00", "Si 1.40 1.02 -0.16", "Si -1.73 0.87 -0.44", "Ni -0.28 -0.78 -2.04", "Si 1.21 -2.03 -0.54", "Ni -0.22 2.32 0.97", "Si -1.63 -2.00 -0.55", "Si 1.18 0.83 2.29", "Ni 2.58 -0.59 0.89", "Si -1.57 0.83 2.23", "Ni -2.92 -0.57 0.85", "Si 1.15 -1.90 2.21", "Si -1.54 -1.89 2.20", "Ni -0.21 -3.27 0.86", "Si 1.10 0.72 -3.14", "Si -1.55 0.77 -3.13", "Ni -0.20 -0.54 3.55", "Ni 2.45 2.10 -1.81", "Si 1.12 3.53 -0.47", "Si -1.57 3.51 -0.48", "Si 1.20 -1.97 -3.20", "Si 3.89 0.76 -0.48", "Ni -2.95 2.17 -1.85", "Si -1.65 -2.01 -3.24", "Si 3.86 -1.95 -0.49", "Si -4.28 0.79 -0.49", "Si 1.16 3.55 2.29"]}, "warnings_in_any_run_including_those_set_aside": {"cutoff_below_recommended": "The cutoff of 420 eV is below the recommended 500 eV.", "neb_end_point": "The last end point is at least 0.372 eV higher than another geometry on the same side of the energy maximum, so the barrier from this end point is underestimated."}, "run_times": ["a stretch of the search, which is many r²SCAN relaxations and elastic bands, in our DFT code, 2 runs (97 atoms): 616 to 4,379 s each on 16 vCPUs (AMD EPYC).", "r²SCAN single point, at the higher cutoff and on the finer mesh, in our DFT code, 2 runs (97 atoms): 182 to 234 s each on 16 vCPUs (AMD EPYC)."]}